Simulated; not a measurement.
{"formula": "LaCeCu2Ge2", "space_group": "P-3m1", "property": "Bader charges", "method": {"name": "r²SCAN, with Bader's analysis of the density", "program": "our DFT code", "known_error": "In our tests on over 100 crystals, our DFT code's and VASP's mean charges of an element differed by 0.01 e in the median, and by about 0.3 e at most, in perchlorates, where our DFT code's match a calculation with all the electrons."}, "notes": ["A Bader charge is not an oxidation state: in a salt it's usually smaller, and in an alloy it also counts how the atoms share the space.", "Our own script averages the atoms' charges, and gives any maximum of the density on a bond between two like atoms of a non-metal or metalloid to those atoms.", "Electrons between the atoms, as in an electride, count as an atom's unless the density has a maximum there.", "The remaining notes are on the crystal's structure and ground state.", "r²SCAN leaves the 4f electron of trivalent Ce at the Fermi level, which can make an insulator a metal. A partly filled 4f shell has several states in r²SCAN, and a calculation can end in one that is up to 0.1 eV per atom above the lowest.", "r²SCAN can give a metal moments that are too large, or that the real one lacks, and can choose the wrong order."], "caution": "The crystal's structure or ground state is in some doubt; see the notes after the results.", "structure": {"cell": {"a": 4.284, "c": 8.152}, "sites": [["La", "1a", 0, 0, 0], ["Ce", "1b", 0, 0, 0.5], ["Cu", "2d", "1/3", "2/3", 0.2574], ["Ge", "2d", "1/3", "2/3", 0.7458]], "relaxed_in": "r²SCAN", "starting_structure": "a calculated one from the Open Quantum Materials Database"}, "values": {"mean_charges_e": {"La": 1.56, "Ce": 1.54, "Cu": -0.4, "Ge": -1.15}, "mean_basin_volumes_Å3": {"La": 22.5, "Ce": 21.4, "Cu": 17.5, "Ge": 25.3}}, "ground_state": {"method": "r²SCAN", "program": "our DFT code", "energy_above_hull_meV_per_atom": 0, "magnetic_order": "ferromagnetic", "kind_of_order_is_decided_in_this_method": false}, "notes_on_the_results": {"notes": ["The remaining notes are on the crystal's structure and ground state.", "The magnetic order is undecided, since the lowest states are too close to rank with confidence."]}, "run_times": {"this_property": ["Our DFT code, r²SCAN single point with Bader charges (6 atoms, 900 k-points, spin-polarised): 3.3 min on 4 vCPUs (Intel Xeon)."]}}